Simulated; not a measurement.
{"formula": "CaPtN", "space_group": "P4_2/mmc", "property": "electric field gradients and quadrupole couplings", "method": {"name": "r²SCAN", "program": "dft", "known_error": "In our tests on 74 crystals, 83 quadrupole couplings of various elements lay typically 10% from the measured ones, and within 25% four times in five, though small ones can be far off."}, "notes": ["The gradients are for atoms at rest. Vzz is the tensor's principal value of largest size. A coupling is the size of eQVzz/h, for the isotope's tabulated quadrupole moment Q (Stone, IAEA, INDC(NDS)-0833, 2021).", "Spin–orbit coupling is left out, which can move the gradients at and beside Pt. In our tests it moved some heavy elements' by next to nothing, and Bi's in Bi₂Se₃ by over half."], "caution": "Some of these results are doubtful; see the notes after them.", "structure": {"cell": {"a": 3.783, "c": 7.047}, "sites": [["Ca", "2e", 0, 0, 0.25], ["Pt", "2b", 0.5, 0.5, 0], ["N", "2c", 0, 0.5, 0]], "relaxed_in": "r²SCAN", "starting_structure": "a calculated one from the Alexandria database"}, "values": {"sites": {"Ca": {"Vzz_1e21_V_per_m2": -0.57, "asymmetry": 0.0, "isotope": "43Ca", "quadrupole_coupling_size_MHz": 0.565, "highest_NQR_line_MHz": 0.121}, "Pt": {"Vzz_1e21_V_per_m2": null}, "N": {"Vzz_1e21_V_per_m2": -1.06, "asymmetry": 0.41, "Vzz_axis": "at right angles to c (towards a neighbouring Pt)", "isotope": "14N", "quadrupole_coupling_size_MHz": 0.524, "highest_NQR_line_MHz": 0.447}}}, "ground_state": {"method": "r²SCAN", "program": "dft", "energy_above_hull_meV_per_atom": 0, "magnetic_order": "none"}, "notes_on_the_results": {"notes": ["In 10²¹ V/m², Vzz comes out as −47.6 (asymmetry 0.12) at Pt. That isn't given as a value, since it's what is left of large parts that cancel, on which our codes have disagreed.", "At N, a coarser mesh of k-points changes the gradient by 8%.", "By Löwdin's projections, N's p orbital along the axis of Vzz holds 1.43 electrons, and the two across it 1.42 each on average. These counts move charge from anions to cations, so they compare only between sites with like neighbours, and to about 0.03 electron. In our tests an imbalance of under 0.2 electron followed the gradient poorly.", "At Ca, a coarser mesh of k-points may change the gradient by up to a quarter, or by 0.04 × 10²¹ V/m² where it is small."]}, "run_times": {"this_property": ["r²SCAN single point with electric field gradients (6 atoms, 3,872 k-points): 10 s on 16 vCPUs (AMD EPYC).", "r²SCAN single point with electric field gradients (6 atoms, 1,728 k-points): 23 s on 4 vCPUs (AMD EPYC).", "r²SCAN single point (6 atoms, 810 k-points): 17 s on 4 vCPUs (AMD EPYC).", "Together these used 5.3 vCPU-minutes."]}}